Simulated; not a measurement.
{"formula": "Pd3Sn", "space_group": "Pm-3m", "property": "surface energy and work function", "of": {"face": "(1 1 0)", "termination": "half a plane of Pd, with PdSn at 1.41 Å beneath it as cut"}, "method": {"name": "r²SCAN on a slab", "program": "dft", "known_error": "In our r²SCAN tests, work functions were 0.2 eV too low on average and up to 0.7 (37 faces of 16 crystals), and five elements' mean surface energies within 21% of measurement; compounds' are untested."}, "notes": ["The surface stress is rough: in our test on one face of a metal, it went from 0.8 to 1.9 N/m with the mesh and the thickness.", "The cut leaves half of one plane on each side, and a face that ends in a whole plane can have very different values.", "The cut breaks 26.5 Pd–Pd (2.83 Å) and 26.5 Pd–Sn (2.83 Å) bonds per nm², for the two new faces together.", "The slab is bare and stoichiometric. A learned potential (PET-OMat) chose its cut and starting positions, from which r²SCAN relaxed it. A reconstruction may have been missed, and no other thickness was tried.", "The values leave out spin–orbit coupling."], "caution": "The crystal's structure or ground state is in some doubt; see the notes after the results.", "structure": {"cell": {"a": 4.002}, "sites": [["Pd", "3c", 0, 0.5, 0.5], ["Sn", "1a", 0, 0, 0]], "relaxed_in": "r²SCAN", "starting_structure": "a measured one from the Crystallography Open Database", "slab": {"atoms": 48, "thickness_A": 17.0, "surface_cell": {"a": 5.66, "b": 8.0, "gamma": 90.0}}}, "values": {"surface_energy_J_per_m2": 1.5, "work_function_eV": 4.4, "tensile_surface_stress_averaged_over_directions_N_per_m": 1.1, "outer_atoms_move_out_from_slab_middle_A": {"Pd": -0.2}}, "ground_state": {"method": "r²SCAN", "program": "dft", "energy_above_hull_meV_per_atom": 0, "magnetic_order": "none"}, "notes_on_the_results": {"notes": ["Another cut of this face gives 1.5 J/m², as the mean of its two sides.", "Another cut of this face gives 1.5 J/m².", "The remaining notes are on the crystal's structure and ground state.", "Learned potentials relaxed some other structures of this formula and put them higher, and DFT didn't calculate them, so one may still be lower.", "Spin–orbit coupling takes the ground state's density of states at the Fermi level from 0.21 to 0.16 per eV per atom."]}, "run_times": {"this_property": ["The learned potential PET-OMat, first guess at the structure, which DFT may not use (4 atoms): 16 s on 4 vCPUs (AMD EPYC).", "The learned potential PET-OMat, screening and relaxations of candidate slabs, 3 runs (at most 112 atoms): from 25 s (1 face) to 78 s (8 faces) on 16 vCPUs (AMD EPYC), summing to 2.3 min.", "r²SCAN relaxation in a fixed cell, 5 runs (cell with vacuum): from 55 s (16 atoms, 81 k-points, 4 steps) to 4.4 min (48 atoms, 35 k-points, 4 steps) on 16 vCPUs (AMD EPYC), summing to 12 min.", "r²SCAN single point, 4 runs (cell with vacuum): from 24 s (28 atoms, 100 k-points) to 4.4 min (48 atoms, 70 k-points) on 16 vCPUs, summing to 8.5 min.", "r²SCAN single point, 5 runs: from 28 s (4 atoms, 3,332 k-points) to 2.4 min (16 atoms, 196 k-points, cell with vacuum) on 4 vCPUs, summing to 7.7 min.", "Together these used 6.7 vCPU-hours.", "These runs were for 5 cuts of its faces together."]}}